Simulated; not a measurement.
{"formula": "Ba4Ti3O10", "space_group": "Fmm2", "property": "Seebeck coefficient against doping and temperature", "of": {"carriers": "holes"}, "method": {"name": "Boltzmann equation at a constant relaxation time, on r²SCAN's bands with spin–orbit coupling", "program": "The DFT code and BoltzTraP2 26.3.1", "known_error": "In our only tests with gaps over 1 eV in r²SCAN, on three oxides and TiCoSb, whose gaps reach 2.2 eV, it fell short of all 14 measured coefficients, typically by a third. Our checks add no k-points between the lines that a note describes, so a value can occasionally be off by several times what they show, above all where many bands cross near an edge, as in a supercell."}, "notes": ["Each mass is that of one parabolic band with as many holes and the same conductivity or Seebeck coefficient.", "The values without an axis are for grains of all orientations side by side.", "While one sign of carrier conducts, the coefficient depends on how the relaxation time changes with energy, and not on its length. The second set of values has scattering in proportion to the density of states, which in doped crystals missed measurements by more, nearly always falling short, and sometimes had the wrong sign.", "Doping only moves the Fermi level in the static crystal's bands, which is crude at 10²¹ per cm³. Phonon drag and polarons are left out, and whether the crystal can be so doped or so heated isn't calculated.", "The remaining notes are on the crystal's structure and ground state.", "The gap in r²SCAN is typically 20 to 30% too narrow, by our tests."], "caution": "Some of these results are doubtful; see the notes after them.", "structure": {"cell": {"a": 5.701, "b": 29.168, "c": 5.722}, "sites": [["Ba", "8c", 0, 0.0677, 0], ["Ba", "8c", 0, 0.2016, 0.0016], ["Ti", "4a", 0, 0, 0.4855], ["Ti", "8c", 0, 0.1374, 0.4879], ["O", "8c", 0, 0.068, 0.5158], ["O", "8c", 0, 0.2036, 0.5152], ["O", "8d", 0.244, 0, 0.2691], ["O", "16e", 0.2446, 0.1369, 0.2669]], "relaxed_in": "r²SCAN", "starting_structure": "a calculated one from the Materials Project"}, "values": {"net_doping_per_cm3": [1e+18, 1e+19, 1e+20, 1e+21], "seebeck_coefficient_microvolt_per_K": {"300 K": [774, 575, 376, 174], "600 K": [814, 616, 417, 216], "900 K": [842, 643, 445, 245]}, "seebeck_coefficient_with_scattering_by_density_of_states_microvolt_per_K": {"300 K": [793, 594, 398, 204], "600 K": [829, 631, 432, 227], "900 K": [835, 637, 438, 233]}, "seebeck_coefficient_by_axis_microvolt_per_K": {"a": {"300 K": [776, 577, 378, 176], "600 K": [815, 617, 418, 216], "900 K": [841, 642, 444, 243]}, "b": {"300 K": [728, 529, 331, 130], "600 K": [788, 590, 392, 198], "900 K": [862, 664, 467, 278]}, "c": {"300 K": [778, 579, 380, 177], "600 K": [816, 618, 419, 217], "900 K": [841, 642, 444, 243]}}, "conductivity_over_relaxation_time_1e18_per_ohm_m_s": {"300 K": [0.006, 0.06, 0.6, 5.9], "600 K": [0.006, 0.06, 0.6, 6.0], "900 K": [0.0059, 0.059, 0.58, 5.8]}, "conductivity_over_relaxation_time_by_axis_1e18_per_ohm_m_s": {"a": {"300 K": [0.0084, 0.084, 0.84, 8.4], "600 K": [0.0085, 0.085, 0.85, 8.6], "900 K": [0.0083, 0.083, 0.83, 8.3]}, "b": {"300 K": [0.0011, 0.011, 0.11, 0.9], "600 K": [0.00079, 0.0079, 0.078, 0.71], "900 K": [0.00076, 0.0076, 0.076, 0.74]}, "c": {"300 K": [0.0084, 0.084, 0.84, 8.5], "600 K": [0.0087, 0.087, 0.87, 8.7], "900 K": [0.0085, 0.085, 0.85, 8.5]}}, "fermi_level_below_the_valence_band_top_eV": {"300 K": [-0.18, -0.12, -0.05, 0.02], "600 K": [-0.39, -0.27, -0.15, -0.02], "900 K": [-0.61, -0.43, -0.25, -0.06]}, "conductivity_mass_in_electron_masses": {"300 K": [4.7, 4.7, 4.7, 4.8], "600 K": [4.7, 4.7, 4.7, 4.7], "900 K": [4.8, 4.8, 4.8, 4.8]}, "seebeck_mass_in_electron_masses": {"300 K": [8.8, 8.7, 8.6, 7.6], "600 K": [6.0, 6.0, 6.0, 5.5], "900 K": [4.9, 4.9, 4.9, 4.7]}, "highest_power_factor_over_relaxation_time_1e10_W_per_m_K2_s": {"300 K": 18, "600 K": 28, "900 K": 35}, "doping_at_that_power_factor_per_cm3": {"300 K": 9e+20, "600 K": 1e+21, "900 K": 1e+21}, "seebeck_coefficient_at_that_power_factor_microvolt_per_K": {"300 K": 181, "600 K": 216, "900 K": 245}, "gap_of_these_bands_eV": 2.73}, "ground_state": {"method": "r²SCAN", "program": "dft", "energy_above_hull_meV_per_atom": 3, "magnetic_order": "none"}, "notes_on_the_results": {"notes": ["The bands have a gap of 2.73 eV, against a gap of 2.73 eV without spin–orbit coupling.", "The sums count the calculated bands' states within 1.2 eV of the band edges, with BoltzTraP2's limit on the Fermi function's argument (fd._FD_XMAX) set to 60. For the second set, our script finds the mean squared velocity at each energy in bins of 0.005 meV, on up to eight randomly shifted k-meshes.", "BoltzTraP2 interpolated the bands from 833 k-points that symmetry leaves distinct, and misses further points near the edges by about 1 meV. The crystal's lattice planes lie up to 14.6 Å apart, so each k-point near a band edge was put on a line of 16 across the zone, at right angles to those planes. As a check, the sums were repeated with lines of half as many, and with a Fourier series that is smoother from one line to the next, each time with other random shifts. That changes the given tables of Seebeck coefficients and conductivities by 4% or less, with a coefficient's size taken as at least 86 μV/K and at most 500.", "The highest power factor is sought among the dopings of 10¹⁷ to 10²¹ per cm³ that give the coefficient the carriers' own sign, and leave the Fermi level within 0.5 eV of the gap. At 600 and 900 K it is still rising at one of those limits."]}, "run_times": {"this_property": ["r²SCAN+SOC single point with band energies, 6 runs (17 atoms, 40 k-points): from 41 s (bands at 50 k-points) to 7.7 min (bands at 207 k-points) on 16 vCPUs, summing to 17 min.", "BoltzTraP2, band interpolation and Boltzmann transport, 3 runs (17 atoms, 38 bands): from 58 s (454 irreducible k-points) to 1.7 min (833 irreducible k-points) on 4 vCPUs (AMD EPYC), summing to 4.2 min.", "Together these used 4.9 vCPU-hours."]}}